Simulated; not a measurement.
{"formula": "HfNb3C2As2", "space_group": "P3m1", "property": "orbital make-up of the electronic states", "method": {"name": "r²SCAN, with Löwdin's projections of the states", "program": "our DFT code", "known_error": "In our tests on 61 crystals, our DFT code and VASP agreed within 0.05 eV on a centre and 1 point on a share nine times in ten, but another choice of orbitals often changes a share by 10 to 60% of itself, and typically moves a centre by 0.1 eV, or by 0.3 for an early metal's d and 0.7 for a metal's p."}, "notes": ["Our DFT code projects the states on free atoms' orbitals, made orthogonal by Löwdin's method, and our own script averages over energy, so counts and shares are approximate.", "A shell's centre is the mean energy of the middle 80% of its filled states, over all its element's atoms, and its marks are the means around their 10% and 90% points. Its count includes its share of the bonds, so a formally empty shell has one too.", "Energies are from the Fermi level, and states are counted down to −17 eV. A shell may have gaps between its marks, so its centre is a mean and needn't be a level. Weight in a distant band can pull a mark far out, and the centre too.", "Densities of states are of both spins, and are converged to about 5%, except beside narrow peaks and in dips. Those at the Fermi level are averaged over about 0.1 eV, so beside a steep edge they take in its tail.", "The rest of the states lies in shells that aren't named, such as most elements' outer s, or in no orbital, as between the atoms. Most metals' empty p shells aren't projected on, so their neighbours' counts and shares take in part of that weight.", "These states are calculated without spin–orbit coupling, which would split Hf 5d."], "structure": {"cell": {"a": 3.356, "c": 12.029}, "sites": [["Hf", "1a", 0, 0, 0], ["Nb", "1a", 0, 0, 0.3118], ["Nb", "1b", "1/3", "2/3", 0.4985], ["Nb", "1b", "1/3", "2/3", 0.8038], ["C", "1c", "2/3", "1/3", 0.4057], ["C", "1c", "2/3", "1/3", 0.9006], ["As", "1a", 0, 0, 0.6523], ["As", "1b", "1/3", "2/3", 0.161]], "relaxed_in": "r²SCAN", "starting_structure": "a calculated one from the Open Quantum Materials Database"}, "values": {"filled_shells": {"Hf 5d": {"electrons_per_atom": 3.0, "centre_eV": null, "lower_mark_eV": null, "upper_mark_eV": -1.0}, "Nb 4d": {"electrons_per_atom": 4.1, "centre_eV": -3.65, "lower_mark_eV": null, "upper_mark_eV": -1.0}, "C 2p": {"electrons_per_atom": 3.2, "centre_eV": -4.45, "lower_mark_eV": -6.1, "upper_mark_eV": -2.9}, "As 4s": {"electrons_per_atom": 1.5, "centre_eV": -11.87, "lower_mark_eV": -13.1, "upper_mark_eV": -8.8}, "As 4p": {"electrons_per_atom": 3.6, "centre_eV": -3.92, "lower_mark_eV": -6.2, "upper_mark_eV": -1.5}}, "states_at_the_fermi_level_per_eV_per_atom": 0.24, "mean_states_per_eV_per_atom_in_ranges_from_the_fermi_level": {"−1.5 to 0 eV": 0.33, "−0.3 to 0 eV": 0.22, "0 to 0.3 eV": 0.31, "0 to 1.5 eV": 0.44}, "shares_at_the_fermi_level_percent": {"Nb 4d": 65, "Hf 5d": 13, "As 4p": 12, "C 2p": 7, "As 4s": 1, "the rest": 3}, "states_at_the_fermi_level_per_eV_per_atom_of_its_element": {"Hf 5d": 0.26, "Nb 4d": 0.42, "C 2p": 0.064, "As 4s": 0.011, "As 4p": 0.11}}, "ground_state": {"method": "r²SCAN", "program": "our DFT code", "energy_above_hull_meV_per_atom": 4, "magnetic_order": "none"}, "notes_on_the_results": {"notes": ["Part of Hf 5d lies far down, among the s bands, which pull its lower mark down to −10.2 eV, and can pull its centre too, which comes out at −3.92 eV, so neither is given as a value.", "Part of Nb 4d lies far down, among the s bands, which pull its lower mark down to −8.9 eV, so that isn't given as a value.", "Within 1.5 eV of the Fermi level the density of states, per eV and atom and averaged over about 0.1 eV, is highest (0.75) at the upper end of that range. Within 1.5 eV of the Fermi level it is lowest (0.13) at −0.65 eV."]}, "run_times": {"this_property": ["Our DFT code, r²SCAN single point with density of states (8 atoms, 432 k-points, 3,174-point k-mesh for the density of states): 26 s on 16 vCPUs (AMD EPYC)."]}}